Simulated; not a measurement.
{"formula": "CaC2", "space_group": "I4/mmm", "property": "relaxed structure and ground state", "method": {"name": "r²SCAN", "program": "VASP 6.6.1", "in_general": "The crystal is relaxed with density functional theory in VASP, a plane-wave PAW code, using r²SCAN, a meta-GGA functional, with spin. DFT starts from a learned potential's guess (PET-MAD or PET-OMat) where that lies near the starting structure, and from the starting structure too where the guess goes far. A few collinear magnetic orders are tried wherever a moment survives, and the relaxation keeps the starting symmetry unless such an order lowers it. All this is at 0 K, for perfectly ordered crystals, without zero-point energy, spin–orbit coupling, a Hubbard U or long-range dispersion forces. VASP gives the energies, forces and stresses, and our own optimiser moves the atoms and the cell, with the stress corrected for the finite cutoff."}, "values": {"volume_Å3_per_atom": 15.9, "density_g_per_cm3": 2.23, "formation_energy_eV_per_atom": -0.136, "cohesive_energy_eV_per_atom": 5.91, "band_gap_eV": 1.65, "least_direct_gap_eV": 2.71, "magnetic_order": "none"}, "structure": {"cell": {"a": 3.864, "c": 6.389}, "sites": [["Ca", "2a", 0, 0, 0], ["C", "4e", 0, 0, 0.402]], "relaxed_in": "r²SCAN", "starting_structure": "a calculated one from the Materials Project", "before_relaxation": {"space_group": "I4/mmm", "cell": {"a": 3.869, "c": 6.404}, "sites": [["Ca", "2a", 0, 0, 0], ["C", "4e", 0, 0, 0.4021]]}}, "notes_on_the_results": {"notes": ["Relaxed CaC₂: space group I4/mmm, 3 atoms in the primitive cell, 15.90 Å³ per atom, 2.23 g/cm³", "Neighbours: Ca has 10 C (2 at 2.57 and 8 at 2.80 Å). C has 1 C at 1.25 Å and 5 Ca (1 at 2.57 and 4 at 2.80 Å). The shortest Ca–Ca distance is 3.86 Å.", "Formation energy: −0.136 eV per atom, from fcc Ca (space group Fm-3m) and graphite (space group P6_3/mmc).", "Cohesive energy: 5.91 eV per atom, from free atoms. The elements' own are Ca 2.09, C 7.61.", "Magnetism: no moments survive from a start with parallel spins.", "Band gap (r²SCAN): 1.65 eV, indirect, from the zone-boundary point k = (0, 0, 1) to the zone-boundary point k = (0.5, 0.5, 0). The least direct gap is 2.71 eV, at the zone-boundary point k = (0.5, 0.5, 0). Here k is in the reciprocal axes of the conventional cell."]}, "run_times": {"this_calculation": ["VASP, r²SCAN single point, 2 runs (3 atoms): 18 s (5×5×5 k-mesh, spin-polarised, light settings) and 18 s (432 k-points) on 4 vCPUs (AMD EPYC).", "The learned potential PET-OMat, finite-difference Hessian to precondition DFT's relaxation (3 atoms): 9 s on 4 vCPUs (AMD EPYC).", "VASP, r²SCAN relaxation (3 atoms, 5×5×5 k-mesh, 3 steps): 27 s on 4 vCPUs (AMD EPYC).", "VASP, r²SCAN single point with band energies (3 atoms, 200 k-points, bands at 119 k-points): 35 s on 4 vCPUs (AMD EPYC).", "Together these used 7.1 vCPU-minutes."]}}